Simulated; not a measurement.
{"formula": "LaMgGe", "space_group": "P4/nmm", "property": "surface energy and work function", "of": {"face": "(1 0 1)", "termination": "La, with Mg at 0.56 Å beneath it as cut"}, "method": {"name": "r²SCAN on a slab", "program": "dft", "known_error": "In our r²SCAN tests on four faces of Fe and Ni, work functions were 0.25 to 1.0 eV too low, and Fe's mean surface energy matched measurement; other magnets' are untested."}, "notes": ["The slab was started in the crystal's magnetic order, and no other was tried at the face.", "The surface stress is rough: in our test on one face of a metal, it went from 0.8 to 1.9 N/m with the mesh and the thickness.", "The moments are sizes, for each element's outermost atoms, however deep those lie. Each is within a sphere whose radius is about 0.4 of its atom's shortest bond, so a change in that bond at the face changes the value by that alone.", "The slab is bare and stoichiometric. A learned potential (PET-OMat) chose its cut and starting positions, from which r²SCAN relaxed it. A reconstruction may have been missed, and no other thickness was tried.", "The remaining notes are on the crystal's structure and ground state.", "r²SCAN can give a metal moments that are too large, or that the real one lacks, and can choose the wrong order."], "structure": {"origin_choice": 2, "cell": {"a": 4.369, "c": 7.806}, "sites": [["La", "2c", 0.25, 0.25, 0.3535], ["Mg", "2a", 0.75, 0.25, 0], ["Ge", "2c", 0.25, 0.25, 0.7749]], "relaxed_in": "r²SCAN", "starting_structure": "a calculated one from the Alexandria database", "slab": {"atoms": 18, "thickness_A": 11.4, "surface_cell": {"a": 4.37, "b": 8.95, "gamma": 90.0}}}, "values": {"surface_energy_J_per_m2": 1.07, "work_function_eV": 2.53, "tensile_surface_stress_averaged_over_directions_N_per_m": 1.1, "outer_atoms_move_out_from_slab_middle_A": {"La": -0.23}, "moment_within_spheres_of_topmost_atoms_μB": {"La": 0.39}, "their_moment_within_spheres_in_the_crystal_μB": {"La": 0.31}}, "ground_state": {"method": "r²SCAN", "program": "dft", "energy_above_hull_meV_per_atom": 1, "magnetic_order": "ferromagnetic"}, "notes_on_the_results": {"notes": ["The cut breaks 15.4 La–Mg (3.52 Å), 10.2 La–Ge (3.25 Å), 5.1 La–La (3.84 Å), 5.1 Mg–Ge (2.80 Å) and 5.1 Mg–Mg (3.09 Å) bonds per nm², for the two new faces together."]}, "run_times": {"this_property": ["The learned potential PET-OMat, first guess at the structure, which DFT may not use (6 atoms): 12 s on 4 vCPUs (AMD EPYC).", "The learned potential PET-OMat, screening and relaxations of candidate slabs, 3 runs (at most 96 atoms): from 28 s (1 face) to 2.1 min (12 faces) on 16 vCPUs (AMD EPYC), summing to 3.3 min.", "r²SCAN relaxation in a fixed cell, 5 runs (spin-polarised, cell with vacuum): from 30 s (12 atoms, 81 k-points, 4 steps) to 2.5 min (18 atoms, 45 k-points, 5 steps) on 16 vCPUs, summing to 6.4 min.", "r²SCAN single point, 9 runs (spin-polarised): from 19 s (12 atoms, 169 k-points, cell with vacuum) to 2.5 min (36 atoms, 52 k-points, cell with vacuum) on 16 vCPUs, summing to 10 min.", "Together these used 5.4 vCPU-hours.", "These runs were for 4 cuts of its faces together."]}}